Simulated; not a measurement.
{"formula": "Sr4Rh2Zn3", "space_group": "C2/m", "property": "Bader charges", "method": {"name": "r²SCAN, with Bader's analysis of the density", "program": "our DFT code", "known_error": "In our tests on over 100 crystals, our DFT code's and VASP's mean charges of an element differed by 0.01 e in the median, and by about 0.3 e at most, in perchlorates, where our DFT code's match a calculation with all the electrons."}, "notes": ["Sites are numbered by element in the order of the structure's list, and are given only where an element's atoms differ by 0.05 e or more.", "A Bader charge is not an oxidation state: in a salt it's usually smaller, and in an alloy it also counts how the atoms share the space.", "Our own script averages the atoms' charges, and gives any maximum of the density on a bond between two like atoms of a non-metal or metalloid to those atoms.", "Electrons between the atoms, as in an electride, count as an atom's unless the density has a maximum there."], "structure": {"cell": {"a": 16.585, "b": 4.107, "c": 7.562, "beta": 110.09}, "sites": [["Sr", "4i", 0.2304, 0, 0.1897], ["Sr", "4i", 0.4285, 0, 0.6302], ["Rh", "4i", 0.4125, 0, 0.0477], ["Zn", "2a", 0, 0, 0], ["Zn", "4i", 0.0968, 0, 0.7649]], "relaxed_in": "r²SCAN", "starting_structure": "a calculated one from the Alexandria database"}, "values": {"mean_charges_e": {"Sr": 1.08, "Rh": -1.36, "Zn": -0.53}, "charges_of_unlike_sites_e": {"Sr1": 0.99, "Sr2": 1.17, "Zn1": -0.14, "Zn2": -0.73}, "mean_basin_volumes_Å3": {"Sr": 26.4, "Rh": 28.5, "Zn": 26.5}}, "ground_state": {"method": "r²SCAN", "program": "our DFT code", "energy_above_hull_meV_per_atom": 36, "magnetic_order": "none"}, "run_times": {"this_property": ["Our DFT code, r²SCAN single point with Bader charges (9 atoms, 432 k-points): 15 s on 16 vCPUs (AMD EPYC)."]}}